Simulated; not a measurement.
{"formula": "LaPt2Ga", "space_group": "P6_3/mmc", "property": "optical response and colour of a metal", "method": {"name": "r²SCAN", "program": "dft", "known_error": "In our tests on 21 metals, its reflectance near 633 nm missed the measured one by 4 percentage points in the median, but by 19 to 28 in copper, TiN and AuAl₂, and in an earlier test by 38 in VN."}, "notes": ["The spectrum is that of independent particles, without local fields or spin–orbit coupling. The free electrons' damping isn't calculated, but taken as 0.1 eV. The transitions between bands are smeared by 0.1 eV, and their lifetimes, which would smooth peaks and dips, are left out.", "A reflectance is a flat surface's at normal incidence, and the colour is that of its mirror reflection in daylight. They and ε are means over polarisations. The film is free-standing and has that mean ε, and the sunlight is AM1.5G. The sphere is far smaller than the wavelength, and a value for a range is a mean over photon energy. The dip is the lowest clear local minimum from 390 to 750 nm, and its place is only rough.", "r²SCAN misplaces the f levels of La, so the transitions from or to them are unreliable.", "The lowest plasmon is taken as the first energy at which ε₁ rises through zero with an ε₂ under 2, or under 5 if that zero is sharp. The strongest peak of energy loss can lie far higher. Over 8 eV ε₁ often grazes zero, so the plasmon can be many eV wide, and another zero could have counted. Its energy hasn't been tested against measurement."], "caution": "The crystal's structure or ground state is in some doubt; see the notes after the results.", "values": {"unscreened_plasma_energy_of_free_electrons_eV": 4.96, "least_unscreened_plasma_energy_over_polarisations_eV": 4.26, "polarisation_of_plasmon_and_onset": "across c", "lowest_plasmon_eV": 12.29, "interband_onset_eV": null, "reflectance_percent": {"450 nm": 45, "550 nm": 42, "633 nm": 51, "650 nm": 54}, "permittivity_at_633_nm": {"ε1": -2.8, "ε2": 9.5}, "dip_in_reflectance": {"wavelength_nm": 490, "reflectance_percent": 41}, "interband_ε2": {"0.5 eV": 78, "0.75 eV": 55, "1 eV": 30, "1.25 eV": 24, "1.5 eV": 13, "2 eV": 9.2, "3 eV": 11, "5 eV": 7.6}, "plasmonic_quality_−ε1/ε2_at_633_nm": 0.3, "colour_CIELAB": {"L*": 72, "a*": 5, "b*": 0, "C*": 5}, "sunlight_absorbed_by_an_opaque_piece_percent": 40, "daylight_through_a_10_nm_film_percent": 39, "width_of_hyperbolic_range_eV": 0.0, "absorption_of_a_small_sphere_in_water_um2_per_um3": {"400 to 700 nm": 19, "700 to 1350 nm": 6.7}, "mean_interband_ε2_from_800_to_2500_nm": 38}, "structure": {"cell": {"a": 4.394, "c": 9.935}, "sites": [["La", "2c", "1/3", "2/3", 0.25], ["Pt", "4f", "1/3", "2/3", 0.5661], ["Ga", "2a", 0, 0, 0]], "relaxed_in": "r²SCAN", "starting_structure": "a calculated one from the Alexandria database"}, "ground_state": {"method": "r²SCAN", "program": "dft", "energy_above_hull_meV_per_atom": 47, "magnetic_order": "none"}, "notes_on_the_results": {"notes": ["The free electrons' plasma energy is 4.96 eV (5.3 across c and 4.3 along c). The plasmon is given for light polarised across c, where the crystal conducts best. That polarisation's ε₁ first rises through zero at 4.27 eV, but with an ε₂ of 7.4 that is too damped to count as a plasmon. The lowest zero that is sharp, or has little loss, is the plasmon at 12.29 eV. By axis, the lowest plasmons are: none under 8 eV (a zero at 4.27 eV is too damped) across c and 7.53 eV (a zero at 1.58 eV is too damped) along c.", "Up to 8 eV, the mean ε₂ of the transitions between bands has a local peak of 11 at 3.3 eV. For light polarised across c, the ε₂ of the transitions between bands is already over 1 at 0.3 eV, the lowest energy that is looked at, so no onset is given. A clear window, in which it stays under 1 just above the plasmon, is looked for only where the plasmon lies under 5 eV.", "At 633 nm, by axis, ε is −5.8 + 9.1i across c and 3.1 + 10i along c. Depending on the polarisation, it reflects 58% across c and 38% along c, a contrast of 19 points by the unrounded values.", "Between 0.5 and 5 eV, a small sphere of it in water absorbs with its most prominent peak at 2.04 eV, where its cross-section for each volume is 21 μm² per μm³ and ε is −3.4 + 9.2i for the polarisation that absorbs most. By 5 eV that cross-section has risen further, to 64. The sphere's plasmon needs ε₁ near −3.5 and a small ε₂.", "From 1.59 eV to 3.79 eV, ε₁ is negative for one polarisation and positive for another, and that is the widest of several such stretches. But to count as hyperbolic it has to be larger in size than ε₂ in both, and no such range is 0.05 eV wide. Within that stretch it comes nearest at 1.84 eV, where ε is −9.3 + 10i across c and 3.3 + 9.8i along c.", "The remaining notes are on the crystal's structure and ground state.", "The crystal lies 47 meV per atom above another structure of this formula, one from Alexandria in space group Pnma."]}, "run_times": {"this_property": ["r²SCAN single point with independent-particle optics (8 atoms, 500 k-points, 153 bands, k·p interpolation between the k-points): 61 s on 4 vCPUs (AMD EPYC)."]}}